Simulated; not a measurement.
{"formula": "Gd5Po2O10Cl3", "space_group": "C2/m", "property": "magnetic ground state among collinear orders", "method": {"name": "r²SCAN", "program": "dft", "known_error": "On compounds whose moments are Gd's in our tests, it told rightly whether a magnet has a net moment or is an antiferromagnet in 74 of 88, and gave a net moment to 14 of the 68 antiferromagnets."}, "notes": ["The moments are spins alone, and a site's is that within a sphere whose radius is about 0.4 of its atom's shortest bond.", "A label such as Gd1 counts that element's sites, in the structure's order.", "The values with spin–orbit coupling rest on a further run, with no atom moved and the spins started along c. All the others leave it out.", "Nearly all the compounds of Po from which the hull is built are copies of like elements' compounds, so a missing competing phase is likelier than usual.", "Without spin–orbit coupling, the gap in r²SCAN of a compound of Pb, Bi or Po can be far wider than the real one, as it is in PbTe and Bi₂Te₃.", "With spin–orbit coupling a gap in r²SCAN is usually too narrow, so it needn't be nearer the real one than the gap without."], "caution": "Some of these results are doubtful; see the notes after them.", "values": {"magnetic_order": "antiferromagnetic", "kind_of_order_is_decided_in_this_method": false, "net_moment_μB_per_formula_unit": 0.0, "site_moments_μB": {"Gd1": [6.88, -6.88], "Gd2": [6.85, -6.85], "Gd3": [6.81, -6.81]}, "with_spin_orbit": {"sizes_of_spin_moments_μB": {"Gd": 6.81}}, "without_it_on_the_same_k_points": {"sizes_of_spin_moments_μB": {"Gd": 6.84}}, "list_of_orders": [{"order": "the ground state's order (spins opposed in all of the Gd2–Gd3 pairs at 3.55 Å, all of the Gd2–Gd2 pairs at 3.63 Å, all of the Gd1–Gd2 pairs at 3.75 Å and all of the Gd3–Gd3 pairs at 6.05 Å)", "energy_meV_per_magnetic_atom": -3.1}, {"order": "spins opposed in all of the Gd2–Gd3 pairs at 3.55 Å, all of the Gd2–Gd2 pairs at 3.63 Å, all of the Gd1–Gd2 pairs at 3.75 Å and none of the Gd3–Gd3 pairs at 6.05 Å", "energy_meV_per_magnetic_atom": -3.1}, {"order": "spins opposed in all of the Gd2–Gd3 pairs at 3.55 Å, half of the Gd2–Gd2 pairs at 3.63 Å, all of the Gd1–Gd2 pairs at 3.75 Å and all of the Gd3–Gd3 pairs at 6.05 Å", "energy_meV_per_magnetic_atom": -2.8}, {"order": "parallel spins", "energy_meV_per_magnetic_atom": 0}]}, "structure": {"cell": {"a": 12.359, "b": 5.623, "c": 10.157, "beta": 91.29}, "sites": [["Gd", "2a", 0, 0, 0], ["Gd", "4i", 0.2898, 0, 0.8992], ["Gd", "4i", 0.4074, 0, 0.2215], ["Po", "4i", 0.093, 0, 0.3378], ["O", "4i", 0.2449, 0, 0.2968], ["O", "8j", 0.0606, 0.2485, 0.199], ["O", "8j", 0.1444, 0.2529, 0.9424], ["Cl", "2d", 0, 0.5, 0.5], ["Cl", "4i", 0.1549, 0, 0.6535]], "relaxed_in": "r²SCAN", "starting_structure": "a guess, made by putting other elements into another crystal's structure, with its cell estimated from like compounds, by learned potentials and a fit to DFT's volumes"}, "ground_state": {"method": "r²SCAN", "program": "dft", "energy_above_hull_meV_per_atom": 0}, "notes_on_the_results": {"notes": ["By their coarse meshes of k-points, the list's energies can be several meV off.", "One compound that might be among its lowest competing phases, Po₆Cl₇ (structure by analogy, space group Pnnm, with 104 atoms in its primitive cell), went uncalculated, so the energy above the hull may be too low.", "The magnetic order is undecided, since the lowest states are too close to rank with confidence. One of them has a net moment of 7.0 μB per formula unit, and the values are for another. Spins are opposed in all of the Gd2–Gd3 pairs at 3.55 Å and in all of the Gd2–Gd2 pairs at 3.63 Å. The pairs that Cl bridges at over 140° are Gd–Cl–Gd at 6.05 Å (180°), all opposed.", "This is the lowest state found from 30 collinear starts. The list's distances and energies, per Gd, are from rougher runs with fewer k-points, on the structure relaxed from parallel spins. With the full k-points, and relaxed only where that promised a gain, this state lies 3.1 meV per Gd below parallel spins. Relaxing this order promised next to no gain, so its structure is the one to which the parallel start relaxed. The list leaves out further states, from −2.7 up.", "The ground state's band edges weren't searched for again with spin–orbit coupling, so its gap with that may be too wide."]}}